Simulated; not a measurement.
{"formula": "CdCr2S4", "space_group": "Fd-3m", "property": "relaxed structure and ground state", "method": {"name": "vdW-DF3-opt2", "program": "VASP 6.6.1", "in_general": "The crystal is relaxed with density functional theory in VASP, a plane-wave PAW code, using vdW-DF3-opt2, a nonlocal van der Waals functional, with spin. DFT starts from a learned potential's guess (PET-MAD or PET-OMat) where that lies near the starting structure, and from the starting structure too where the guess goes far. A few collinear magnetic orders are tried wherever a moment survives, and the relaxation keeps the starting symmetry unless such an order lowers it. All this is at 0 K, for perfectly ordered crystals, without zero-point energy, spin–orbit coupling or a Hubbard U. VASP gives the energies, forces and stresses, and our own optimiser moves the atoms and the cell, with the stress corrected for the finite cutoff.", "caveats": ["This functional's exchange is a GGA's, which makes a magnetic insulator's gap far too narrow, or closes it. In our test rev-vdW-DF2 gave NiCl₂ 1.0 eV, where HSE06 gave 4.2."]}, "notes": ["This functional's exchange is a GGA's, which makes a magnetic insulator's gap far too narrow, or closes it. In our test rev-vdW-DF2 gave NiCl₂ 1.0 eV, where HSE06 gave 4.2."], "values": {"volume_Å3_per_atom": 19.1, "density_g_per_cm3": 4.28, "formation_energy_eV_per_atom": -0.749, "band_gap_eV": 0.33, "least_direct_gap_eV": 0.7, "magnetic_order": "ferromagnetic", "net_spin_moment_μB_per_formula_unit": 6.0, "largest_atomic_spin_moment_μB": 2.7}, "structure": {"origin_choice": 2, "cell": {"a": 10.227}, "sites": [["Cd", "8a", 0.125, 0.125, 0.125], ["Cr", "16d", 0.5, 0.5, 0.5], ["S", "32e", 0.2657, 0.2657, 0.2657]], "relaxed_in": "vdW-DF3-opt2", "starting_structure": "a measured one from the Crystallography Open Database", "before_relaxation": {"space_group": "Fd-3m", "origin_choice": 2, "cell": {"a": 10.217}, "sites": [["Cd", "8a", 0.125, 0.125, 0.125], ["Cr", "16d", 0.5, 0.5, 0.5], ["S", "32e", 0.2643, 0.2643, 0.2643]]}}, "measured": ["Measured at an unlisted temperature: a = 10.217 Å (Physik (Berlin) 180, 244, 1992; COD 1541138). The relaxed volume is 0.3% larger. In the measured cell, the relaxed fractional coordinates put every atom within 0.03 Å of its measured place."], "notes_on_the_results": {"notes": ["Relaxed CdCr₂S₄: space group Fd-3m, 14 atoms in the primitive cell, 19.10 Å³ per atom, 4.28 g/cm³", "Neighbours: Cd has 4 S at 2.49 Å [CdS₄ tetrahedron]. Cr has 6 S at 2.41 Å [CrS₆ octahedron, angles 82 to 98°]. S has 3 Cr at 2.41 Å and 1 Cd at 2.49 Å. The shortest Cr–Cr distance is 3.62 Å.", "Formation energy: −0.749 eV per atom, from hcp Cd (space group P6_3/mmc), antiferromagnetic bcc Cr (space group Im-3m) and orthorhombic S₈ (space group Fddd).", "Magnetism: ferromagnetic, with a net moment of 6.00 μB per formula unit (μ₀M = 0.523 T). The moments within atomic spheres, whose radii are about 0.4 of each atom's shortest bond and so grow with it, are Cr 2.70, S −0.05 μB.", "This is the lowest state found from six collinear starts. On the structure relaxed from parallel spins, rougher runs with fewer k-points give the states these energies in meV per Cr, by the share of Cr–Cr pairs that are opposed: parallel, 0; 1/4 at 3.62 Å and half at 6.26 Å, +6.7; 1/3 at 3.62 Å and 2/3 at 6.26 Å, +8.1; 2/3 at 3.62 Å and 1/3 at 6.26 Å, +32. With each relaxed and with the full k-points, the best other state lies 4.9 meV per Cr higher. The gap depends on that small lead: on the k-points of the final runs in vdW-DF3-opt2, the opposed order at +4.9 meV per Cr has a gap about 0.7 eV wider than this one's. The list leaves out further states, from +45 up.", "Band gap (vdW-DF3-opt2): 0.33 eV, from the top of the valence bands at a point near k = (0.61, 0.61, 0) in the majority spin to the bottom of the conduction bands at Γ in the other. The least direct gap within one spin is 0.70 eV, at Γ. Here k is in the reciprocal axes of the conventional cell."]}, "run_times": {"this_calculation": ["VASP, vdW-DF3-opt2 single point, 6 runs (14 atoms): from 24 s (3×3×3 k-mesh, light settings) to 2.1 min (4×4×4 k-mesh, spin-polarised) on 16 vCPUs, summing to 6.3 min.", "VASP, vdW-DF3-opt2 single point, 4 runs (28 atoms, 32 k-points, spin-polarised): from 3.3 min to 4.9 min (both of those: light settings) on 32 vCPUs, summing to 17 min.", "The learned potential PET-OMat, finite-difference Hessian to precondition DFT's relaxation, 2 runs: 14 s (14 atoms) and 14 s (28 atoms) on 4 vCPUs (AMD EPYC).", "VASP, vdW-DF3-opt2 relaxation (14 atoms, 4×4×4 k-mesh, spin-polarised, 3 steps): 3.6 min on 16 vCPUs (AMD EPYC).", "VASP, vdW-DF3-opt2 relaxation (28 atoms, 16 k-points, spin-polarised, 4 steps): 9.5 min on 32 vCPUs (Intel Xeon).", "VASP, vdW-DF3-opt2 single point with band energies (14 atoms, 4×4×4 k-mesh, bands at 43 k-points, spin-polarised): 6.6 min on 16 vCPUs (AMD EPYC).", "Together these used 19 vCPU-hours."]}}